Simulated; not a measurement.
{"formula": "CaSF", "space_group": "Cmce", "property": "band gap", "method": {"name": "HSE06, without phonons or spin–orbit coupling, but for the values that name the coupling", "program": "dft", "known_error": "In our tests on 150 semiconductors to which it gave 1 to 4 eV, HSE06 missed the measured gap by 0.3 eV on average, and was up to about 1 eV too narrow in ionic ones."}, "notes": ["HSE06's band edges were sought on its k-mesh, at points where the ground state's bands lie at or near their edges, and where its own levels pointed to a narrower gap. So a place that symmetry doesn't fix is usually taken from those bands, and is only rough.", "Coordinates of k are in the reciprocal axes of the conventional cell."], "structure": {"cell": {"a": 12.384, "b": 5.78, "c": 5.768}, "sites": [["Ca", "8d", 0.1505, 0, 0], ["S", "8f", 0, 0.1282, 0.3715], ["F", "8e", 0.25, 0.2635, 0.25]], "relaxed_in": "r²SCAN", "starting_structure": "a calculated one from the Alexandria database"}, "values": {"band_gap_eV": 2.42, "gap_type": "indirect", "valence_top_at": "zone-boundary point k = (1, 0, 0)", "conduction_bottom_at": "near k = (0, 0.52, 0)", "least_direct_gap_eV": 3.26, "least_direct_gap_at": "Γ", "band_gap_with_spin_orbit_eV": 2.42}, "ground_state": {"method": "r²SCAN", "program": "dft", "energy_above_hull_meV_per_atom": 52, "band_gap_eV": 1.73, "magnetic_order": "none"}, "notes_on_the_results": {"notes": ["Spin–orbit coupling doesn't change the gap in r²SCAN on this structure, and so is taken not to change HSE06's."]}, "run_times": {"this_property": ["HSE06 single point with band energies (12 atoms, 48 k-points, bands at 6 k-points): 24 s on 16 vCPUs (AMD EPYC).", "r²SCAN+SOC single point with band energies (12 atoms, 48 k-points, with a search for the band edges over many further k-points): 16 s on 16 vCPUs (AMD EPYC).", "Together these used 11 vCPU-minutes.", "Of these, the runs added for a study of the band edges with spin–orbit coupling (methods run: r²SCAN+SOC) used 4.3 vCPU-minutes.", "A calculation may also rest on runs that weren't added for it."]}}